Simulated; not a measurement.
{"formula": "Al2SiTe", "space_group": "I-42d", "property": "point defect", "of": {"defect": "Te on Si's site"}, "method": {"name": "HSE06 supercell at one k-point, with the atoms held where r²SCAN+rVV10 left them after a search in PBEsol, and corrected for its size", "program": "VASP 6.6.1, with our DFT code for the band gap and the permittivities, and pydefect 0.10.1 for the correction"}, "notes": ["Charges from +2 to 0 were calculated, in a supercell of 48 atoms whose images lie 11.1 Å apart. There, at one mean-value k-point, away from Γ, VASP relaxed seven defect structures with PBEsol, and then, with r²SCAN+rVV10, the best at each charge that the defect held. A relaxation stops, often at its first step in the second functional, once it is predicted to gain under 4 meV more in the first or 8 meV in the second, and that gain is counted. One that runs out of steps may have up to 50 meV left. The size correction (after Kumagai and Oba) uses a static permittivity of 11.5 to 12.1 by axis.", "Only the nearest neighbours are listed, so longer bonds may be left out.", "A shallow level's depth isn't the hybrid's own, since the model takes its mass and permittivity from the study in r²SCAN.", "The remaining notes are on the crystal's structure and ground state.", "The gap in r²SCAN+rVV10 is typically 20 to 30% too narrow, by our tests.", "With spin–orbit coupling a gap in r²SCAN+rVV10 is usually too narrow, so it needn't be nearer the real one than the gap without."], "caution": "Some of these results are doubtful; see the notes after them.", "values": {"host_band_gap_eV": 1.58, "stable_charges": [2, 1, 0], "further_charges_may_be_stable": true, "transition_levels": [{"charges": "+2/+1", "above_valence_band_eV": 1.44, "below_conduction_band_eV": 0.14, "kind": "shallow donor"}, {"charges": "+1/0", "above_valence_band_eV": 1.55, "below_conduction_band_eV": 0.03, "kind": "shallow donor"}]}, "structure": {"cell": {"a": 5.941, "c": 11.883}, "sites": [["Al", "8d", 0.2047, 0.25, 0.125], ["Si", "4a", 0, 0, 0], ["Te", "4b", 0, 0, 0.5]], "relaxed_in": "r²SCAN+rVV10", "starting_structure": "a calculated one from the Alexandria database"}, "ground_state": {"method": "r²SCAN+rVV10", "program": "our DFT code", "energy_above_hull_meV_per_atom": 41, "magnetic_order": "none"}, "notes_on_the_results": {"notes": ["VASP then ran HSE06 on two of the defect's structures and on the perfect cell, with the atoms held. Those are the states that were stable in r²SCAN or might become so, and the hybrid hasn't tested any other charge. The valence-band top is the perfect cell's highest level, moved by r²SCAN's step from its k-point to the true top, and the gap of 1.6 eV is HSE06's by our DFT code. These values leave out spin–orbit coupling, which narrows the ground state's gap by 0.12 eV.", "As the Fermi level rises through the gap, the defect's charge goes from +2 to +1, then 0. (+2/+1) is shallow: no deeper state of its electron was found, and a hydrogen-like model with a calculated band mass of 0.36 free-electron masses binds it by roughly 0.14 eV. (+1/0) is shallow: no deeper state of its electron was found, and a hydrogen-like model with a calculated band mass of 0.36 free-electron masses binds it by roughly 0.034 eV. No negative state was found to be stable in the gap.", "Counting from the valence-band top, the study from r²SCAN+rVV10's energies, in the same gap, has (+2/+1) shallow, about 0.14 eV from the conduction-band bottom by a hydrogen-like model; (+1/0) shallow, about 0.034 eV from the conduction-band bottom by a hydrogen-like model.", "At a charge of +2, it has 4 Al at 2.73 Å, where Si had 4 Al at 2.43 Å.", "In HSE06 some of the charge is in a band at a charge of +1, so that state is left out.", "No run was made at a negative charge, since the search stops where PBEsol shows no level of the defect's own for more electrons, so such a state isn't ruled out.", "These further numbers aren't settled. A state at a charge of +1 isn't counted, since some of the charge is in a band. If it is counted, then by HSE06's own states, at +2 and +1, (+2/+1) lies 0.38 eV below the conduction-band bottom. The energy of so spread an electron depends on the cell. At its one k-point, the perfect crystal's lowest empty level lies 0.17 eV above the conduction-band bottom, and the electron gains up to 0.10 eV by exchange with itself."], "on_the_method": {"known_error": "This sort of defect wasn't checked systematically, but donors' levels deeper than 0.1 eV were 0.3 eV from measured ones on average, and anion vacancies' 0.5 eV."}}, "run_times": {"this_property": ["Our DFT code, r²SCAN single point, 2 runs (8 atoms): 4 s (75 k-points) and 9 s (200 k-points) on 4 vCPUs.", "Our DFT code, r²SCAN single point with band energies, 3 runs (8 atoms, 75 k-points): from 5 s (bands at 6 k-points) to 8 s (bands at 22 k-points) on 4 vCPUs, summing to 20 s.", "Our DFT code, HSE06 single point with band energies (8 atoms, 75 k-points, bands at 3 k-points): 58 s on 16 vCPUs (AMD EPYC).", "Our DFT code, r²SCAN single point with band energies (8 atoms, 5×5×5 k-mesh, bands at 4 k-points): 7 s on 4 vCPUs (AMD EPYC).", "Our DFT code, r²SCAN DFPT Γ-point phonons, permittivity and Born charges with their ground state (8 atoms, 147 k-points, 8×8×8 k-mesh for the density and further k-points of its own for the field's response): 28 s on 16 vCPUs (AMD EPYC).", "pydefect, finite-size charge corrections, 7 runs: 2 to 3 s each on 4 vCPUs, summing to 16 s.", "Its runs, timed or not, include those on the perfect crystal, and the semilocal search for the defect's structures."]}}